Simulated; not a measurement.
{"formula": "C28H28N2NiO2S4", "space_group": "P-1", "property": "relaxed structure and formation energy", "method": {"name": "r²SCAN+rVV10", "program": "dft", "known_error": "On molecular and organic crystals with hydrogen in our tests, none with a Hubbard U, it put 14 formation energies 0.1 eV per atom below their measured enthalpies, and made volumes 5% too small, on average. Its competing phases and elements may have used any of our builds. Put on one zero, their energies agreed within 0.13 meV per atom in nine of ten, but about one magnetic run in fifty ended in another state."}, "notes": ["The hull is built from a list of measured and predicted phases of these elements, in the same method. Most of those were relaxed by a learned potential and then loosely by DFT, which in a few left the potential's cell as it was.", "In our tests the cohesive energies of 22 transition metals missed by 0.4 eV per atom on average, and a compound carries its elements' errors in proportion.", "The formation energy leaves out zero-point energy, which matters with so much hydrogen.", "The cohesive energy is relative to free atoms, and not to free molecules.", "An organic compound can lie far above the hull and still keep, since its bonds change only over high barriers.", "The groups are judged by their atoms' distances, and leave out bonds to metals.", "A label such as H1 counts that element's sites, in the structure's order.", "The formation energy is relative to N₂ molecules, H₂ molecules, ferromagnetic fcc Ni, graphite, O₂ molecules and orthorhombic S₈.", "Our list of phases has no other structure of this formula, so none was compared.", "Without a U, the gap in r²SCAN+rVV10 of a compound with moments on an open d shell can be several times too narrow.", "r²SCAN+rVV10 can choose the wrong magnetic order, or give one to a crystal that really has none."], "caution": "Some of these results are doubtful; see the notes after them.", "values": {"formation_energy_eV_per_atom": -0.081, "energy_above_hull_meV_per_atom": 183, "cohesive_energy_eV_per_atom": 4.91, "band_gap_eV": 1.98, "gap_is_direct": false, "least_direct_gap_eV": 2.02, "density_g_per_cm3": 1.53, "volume_Å3_per_atom": 10.21, "magnetic_order": "ferromagnetic", "kind_of_order_is_decided_in_this_method": false, "net_moment_μB_per_formula_unit": 2.0, "covalent_groups_of_non_metals_per_formula_unit": {"C6H7N": 2, "C8H7OS2": 2}, "dimensions_of_bonding": 0, "is_polar": false, "nearest_neighbours_Å": {"H–C": 1.08, "C–O": 1.33, "N–C": 1.34, "C–C": 1.39, "C–S": 1.69, "N–Ni": 2.06}, "neighbours": {"N": "2 C at 1.34 Å (118° apart) and 1 Ni at 2.06 Å", "H1, H2, H3, H4, H5, H6, H7, H8, H9, H10, H11, H12, H13 and H14": "1 C at 1.08 to 1.10 Å", "Ni": "2 N at 2.06 Å (180° apart) and 4 S (2 at 2.44 and 2 at 2.45 Å) [NiN₂S₄ octahedron, angles 74 to 106°]", "C1, C5, C6, C8, C10, C11 and C13": "1 H at 1.08 to 1.09 Å and 2 C at 1.39 to 1.40 Å (C–C–C 119 to 120°)", "C2 and C12": "3 C at 1.39 to 1.50 Å", "C3 and C4": "1 H at 1.08 to 1.09 Å, 1 N at 1.34 Å and 1 C at 1.39 Å (N–C–C 122 to 124°)", "C7": "1 O at 1.33 Å and 2 S at 1.69 Å", "C9": "3 H at 1.09 Å and 1 C at 1.49 Å", "C14": "2 H at 1.09 and 1.10 Å (107° apart), 1 O at 1.44 Å and 1 C at 1.50 Å (O–C–C 109°)", "O": "2 C at 1.33 and 1.44 Å (119° apart)", "S1 and S2": "1 C at 1.69 Å and 1 Ni at 2.44 to 2.45 Å (C–S–Ni 82 to 83°)"}, "lowest_mixture_of_other_formulas": [{"formula": "C", "share_of_atoms": 0.369}, {"formula": "CH4", "space_group": "I-43m", "share_of_atoms": 0.308, "formation_energy_eV_per_atom": -0.258, "structure_is_from": "the Materials Project"}, {"formula": "(NH4)2S", "space_group": "Fm-3m", "share_of_atoms": 0.127, "formation_energy_eV_per_atom": -0.377, "structure_is_from": "OQMD"}, {"formula": "H2O", "space_group": "R-3", "share_of_atoms": 0.092, "formation_energy_eV_per_atom": -1.067, "structure_is_from": "the Materials Project"}, {"formula": "(NH4)2S5", "space_group": "P2_1/c", "share_of_atoms": 0.058, "formation_energy_eV_per_atom": -0.3, "structure_is_from": "the Materials Project"}, {"formula": "NiS2", "space_group": "Pa-3", "share_of_atoms": 0.046, "formation_energy_eV_per_atom": -0.46, "structure_is_from": "the Materials Project"}], "energy_above_that_mixture_meV_per_atom": 183}, "structure": {"cell": {"a": 6.436, "b": 9.487, "c": 11.658, "alpha": 71.29, "beta": 87.17, "gamma": 79.88}, "sites": [["N", "2i", 0.0206, 0.7727, 0.0934], ["H", "2i", 0.0545, 0.3446, 0.2538], ["H", "2i", 0.0311, 0.2321, 0.5972], ["H", "2i", 0.1422, 0.1219, 0.4335], ["H", "2i", 0.2325, 0.606, 0.9466], ["H", "2i", 0.2574, 0.2334, 0.984], ["H", "2i", 0.298, 0.7591, 0.1802], ["H", "2i", 0.278, 0.3542, 0.6747], ["H", "2i", 0.3272, 0.4824, 0.2916], ["H", "2i", 0.2534, 0.7438, 0.5764], ["H", "2i", 0.3578, 0.5976, 0.8112], ["H", "2i", 0.4212, 0.4456, 0.9467], ["H", "2i", 0.362, 0.6363, 0.4124], ["H", "2i", 0.4235, 0.1976, 0.2294], ["H", "2i", 0.4603, 0.0123, 0.3315], ["Ni", "1a", 0, 0, 0], ["C", "2i", 0.0445, 0.4651, 0.2093], ["C", "2i", 0.1233, 0.4553, 0.8692], ["C", "2i", 0.1284, 0.3011, 0.9236], ["C", "2i", 0.181, 0.695, 0.1689], ["C", "2i", 0.1969, 0.5414, 0.2296], ["C", "2i", 0.1867, 0.2399, 0.5579], ["C", "2i", 0.1921, 0.9278, 0.8019], ["C", "2i", 0.2488, 0.1779, 0.4661], ["C", "2i", 0.2934, 0.5297, 0.895], ["C", "2i", 0.3262, 0.3071, 0.6023], ["C", "2i", 0.4106, 0.7482, 0.5392], ["C", "2i", 0.4499, 0.1848, 0.416], ["C", "2i", 0.4723, 0.6882, 0.446], ["C", "2i", 0.495, 0.8766, 0.6869], ["O", "2i", 0.2713, 0.8891, 0.7066], ["S", "2i", 0.0736, 0.0473, 0.1866], ["S", "2i", 0.343, 0.9502, 0.9074]], "relaxed_in": "r²SCAN+rVV10", "before_relaxation": {"source": "a measured one from the Crystallography Open Database", "space_group": "P-1", "cell": {"a": 6.634, "b": 9.728, "c": 11.793, "alpha": 72.18, "beta": 86.97, "gamma": 79.26}, "sites": [["N", "2i", 0.0146, 0.7761, 0.0935], ["H", "2i", 0.0358, 0.3799, 0.2466], ["H", "2i", 0.0622, 0.2256, 0.5852], ["H", "2i", 0.1634, 0.1321, 0.4292], ["H", "2i", 0.2308, 0.5935, 0.9321], ["H", "2i", 0.2362, 0.2422, 0.9769], ["H", "2i", 0.2659, 0.7467, 0.1854], ["H", "2i", 0.2798, 0.3338, 0.6596], ["H", "2i", 0.2807, 0.5015, 0.2853], ["H", "2i", 0.294, 0.7423, 0.5777], ["H", "2i", 0.3677, 0.5544, 0.8299], ["H", "2i", 0.3846, 0.4439, 0.959], ["H", "2i", 0.397, 0.6514, 0.42], ["H", "2i", 0.4303, 0.1967, 0.2337], ["H", "2i", 0.4596, 0.0349, 0.3198], ["Ni", "1a", 0, 0, 0], ["C", "2i", 0.029, 0.4797, 0.2083], ["C", "2i", 0.128, 0.444, 0.8712], ["C", "2i", 0.1291, 0.2956, 0.9249], ["C", "2i", 0.165, 0.6992, 0.1711], ["C", "2i", 0.1758, 0.5516, 0.2308], ["C", "2i", 0.192, 0.2321, 0.5524], ["C", "2i", 0.1992, 0.9239, 0.8069], ["C", "2i", 0.2523, 0.1765, 0.4588], ["C", "2i", 0.2927, 0.5154, 0.9007], ["C", "2i", 0.3214, 0.2962, 0.5968], ["C", "2i", 0.4241, 0.7491, 0.5453], ["C", "2i", 0.4454, 0.1867, 0.4087], ["C", "2i", 0.4858, 0.6944, 0.451], ["C", "2i", 0.4992, 0.8706, 0.6953], ["O", "2i", 0.2802, 0.8852, 0.7123], ["S", "2i", 0.06, 0.0497, 0.1854], ["S", "2i", 0.3404, 0.9448, 0.9134]]}}, "measured": ["Measured at an unlisted temperature: a = 6.634 Å, b = 9.728 Å, c = 11.793 Å, α = 72.18°, β = 86.97° and γ = 79.26° (Campian et al., Acta Crystallographica E, 2006; COD 2211308). The relaxed volume is 6.8% smaller. In the measured cell, the relaxed fractional coordinates put every atom but H within 0.16 Å of its measured place, and every H within 0.41 Å. A measured place of H is often rough, above all where it was found with X-rays, which hardly see H and put it too near the atom that it is bonded to."], "notes_on_the_results": {"notes": ["DFT reaches this structure both by itself and after a learned potential has taken the relaxation's first steps. No distortion of lower symmetry was looked for, except any that an order of spins or orbitals brings, so the crystal may be unstable against one.", "Another state ties with parallel spins, which are shown by convention.", "The lowest orders that were compared lie within 1 meV per magnetic atom of each other, so in this method the crystal would order only below about 10 K, if at all, unless other pairs of spins couple more strongly.", "Its volume ends 7% smaller than in the measured structure from which it began. The calculation leaves out thermal and zero-point expansion.", "The strongest bonds, judged by their lengths, form separate NiC₂₈O₂N₂H₂₈S₄ groups, and the shortest contact between those is H–H at 2.23 Å. Between atoms other than H it is C–O at 3.18 Å.", "The magnetic order is undecided, since the lowest states are too close to rank with confidence.", "The band gap is indirect, from the zone-boundary point k = (0, 0, 0.5) to the zone-boundary point k = (0.5, 0.5, 0). Both edges of the gap belong to the majority spin. The least direct gap within one spin lies at the zone-boundary point k = (0.5, 0.5, 0). Here k is in the reciprocal axes of the conventional cell."]}, "run_times": {"relaxation_and_ground_state": ["The learned potential PET-OMat, first guess at the structure, which DFT may not use (65 atoms): 34 s on 4 vCPUs (AMD EPYC).", "r²SCAN+rVV10 single point, 18 runs: from 5 s (65 atoms, 12 k-points, light settings) to 33 s (65 atoms, 72 k-points, spin-polarised) on 16 vCPUs, summing to 4.7 min.", "r²SCAN+rVV10 relaxation, 8 runs: from 15 s (65 atoms, 18 k-points, spin-polarised, 2 steps) to 87 s (65 atoms, 18 k-points, 16 steps) on 16 vCPUs, summing to 5.9 min.", "r²SCAN+rVV10 single point with band energies, 2 runs (65 atoms, 72 k-points, spin-polarised): 48 s (bands at 45 k-points) and 58 s (bands at 82 k-points) on 16 vCPUs (AMD EPYC).", "Together these used 3.3 vCPU-hours."]}}